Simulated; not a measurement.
{"formula": "Ni14GeAs", "space_group": "P4/mmm", "property": "relaxed structure and formation energy", "method": {"name": "r²SCAN", "program": "dft", "known_error": "On magnetic metals in our tests, it missed measured formation enthalpies by 0.08 eV per atom and volumes by 2% on average. Its competing phases and elements may have used any of our builds. Put on one zero, their energies agreed within 0.13 meV per atom in nine of ten, but about one magnetic run in fifty ended in another state."}, "notes": ["A learned potential took the relaxation's first steps, and DFT finished it. No distortion of lower symmetry was looked for, except any that an order of spins or orbitals brings, so the crystal may be unstable against one.", "The hull is built from a list of measured and predicted phases of these elements, in the same method. Most of those were relaxed by a learned potential and then loosely by DFT, which in a few left the potential's cell as it was.", "In our tests the cohesive energies of 22 transition metals missed by 0.4 eV per atom on average, and a compound carries its elements' errors in proportion.", "The states at the Fermi level are averaged over about 0.1 eV.", "A label such as Ni1 counts that element's sites, in the structure's order.", "The formation energy is relative to ferromagnetic fcc Ni, diamond Ge and black As (not its usual form).", "Our list of phases has no other structure of this formula, so none was compared.", "r²SCAN can give a metal moments that are too large, or that the real one lacks, and can choose the wrong order."], "caution": "Some of these results are doubtful; see the notes after them.", "values": {"formation_energy_eV_per_atom": -0.064, "energy_above_hull_meV_per_atom": 45, "cohesive_energy_eV_per_atom": 4.56, "band_gap_eV": 0.0, "states_at_fermi_level_per_eV_per_atom": 1.0, "unenhanced_sommerfeld_coefficient_mJ_per_K2_per_mol_of_atoms": 2.36, "density_g_per_cm3": 9.26, "volume_Å3_per_atom": 10.86, "magnetic_order": "ferromagnetic", "kind_of_order_is_decided_in_this_method": false, "net_moment_μB_per_formula_unit": 7.71, "dimensions_of_bonding": 3, "is_polar": false, "nearest_neighbours_Å": {"Ni–Ni": 2.46, "Ni–As": 2.49, "Ni–Ge": 2.49}, "neighbours": {"Ni1, Ni2 and Ni4": "12 Ni at 2.46 to 2.49 Å [cuboctahedron]", "Ni3": "2 Ge at 2.49 Å, 2 As at 2.49 Å and 8 Ni at 2.51 Å", "Ni5": "10 Ni (4 at 2.46, 4 at 2.49 and 2 at 2.51 Å), 1 Ge at 2.50 Å and 1 As at 2.51 Å", "Ge": "12 Ni (4 at 2.49 and 8 at 2.50 Å) [cuboctahedron]", "As": "12 Ni (4 at 2.49 and 8 at 2.51 Å) [AsNi₁₂ cuboctahedron]"}, "lowest_mixture_of_other_formulas": [{"formula": "Ni", "share_of_atoms": 0.537}, {"formula": "Ni3Ge", "space_group": "Pm-3m", "share_of_atoms": 0.25, "formation_energy_eV_per_atom": -0.244, "structure_is_from": "the Materials Project"}, {"formula": "Ni12As5", "space_group": "I4/m", "share_of_atoms": 0.212, "formation_energy_eV_per_atom": -0.224, "structure_is_by_analogy": true}], "energy_above_that_mixture_meV_per_atom": 45}, "structure": {"cell": {"a": 4.983, "c": 6.996}, "sites": [["Ni", "1a", 0, 0, 0], ["Ni", "1c", 0.5, 0.5, 0], ["Ni", "2e", 0, 0.5, 0.5], ["Ni", "2f", 0, 0.5, 0], ["Ni", "8r", 0.2498, 0.2498, 0.2455], ["Ge", "1b", 0, 0, 0.5], ["As", "1d", 0.5, 0.5, 0.5]], "relaxed_in": "r²SCAN", "before_relaxation": {"source": "a calculated one from the Alexandria database", "space_group": "P4/mmm", "cell": {"a": 5.048, "c": 7.031}, "sites": [["Ni", "1a", 0, 0, 0], ["Ni", "1c", 0.5, 0.5, 0], ["Ni", "2e", 0, 0.5, 0.5], ["Ni", "2f", 0, 0.5, 0], ["Ni", "8r", 0.2499, 0.2499, 0.2467], ["Ge", "1b", 0, 0, 0.5], ["As", "1d", 0.5, 0.5, 0.5]]}}, "notes_on_the_results": {"notes": ["The relaxed crystal is itself among the listed phases, one from Alexandria.", "The magnetic order is undecided, since the lowest states are too close to rank with confidence."]}, "run_times": {"relaxation_and_ground_state": ["The learned potential PET-OMat, first guess at the structure, which DFT may not use (16 atoms): 12 s on 4 vCPUs (AMD EPYC).", "r²SCAN single point, 17 runs (16 atoms): from 19 s (245 k-points, light settings) to 82 s (245 k-points, spin-polarised, light settings) on 4 vCPUs (Intel Xeon), summing to 14 min.", "r²SCAN single point, 40 runs (spin-polarised): from 12 s (16 atoms, 245 k-points, light settings) to 2.3 min (32 atoms, 600 k-points) on 16 vCPUs, summing to 33 min.", "r²SCAN relaxation, 5 runs (spin-polarised): from 20 s (16 atoms, 216 k-points, 5 steps) to 5.1 min (32 atoms, 600 k-points, 5 steps) on 16 vCPUs (Intel Xeon), summing to 12 min.", "r²SCAN single point, 6 runs (16 atoms, 245 k-points, spin-polarised, light settings): 2.0 to 5.7 min each on 16 vCPUs (Intel Xeon), summing to 19 min.", "r²SCAN single point, 2 runs (16 atoms, 245 k-points, spin-polarised, light settings): 6.7 to 9.3 min each on 32 vCPUs (Intel Xeon).", "r²SCAN single point, with its SCF unconverged, 2 runs (16 atoms, 245 k-points, spin-polarised, light settings): 13 to 16 min each on 4 vCPUs (Intel Xeon).", "r²SCAN single point with band energies (16 atoms, 1,200 k-points, bands at 246 k-points, spin-polarised): 94 s on 16 vCPUs (Intel Xeon).", "Together these used 29 vCPU-hours."]}}